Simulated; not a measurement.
{"title": "A matched pair for the selective deposition of Ni: Ni(dmap)₂, with SiMe₃(NMe₂) as the inhibitor, on Cu(111) and on SiO₂", "precursor": "Ni(dmap)₂ [bis(1-dimethylamino-2-propoxo)nickel]", "inhibitor": "SiMe₃(NMe₂) [(dimethylamino)trimethylsilane]", "co-reactant": "H₂ [hydrogen]", "series": ["Selective deposition: Ni(dmap)₂ [bis(1-dimethylamino-2-propoxo)nickel], after SiMe₃(NMe₂) [(dimethylamino)trimethylsilane], on two surfaces. The first is each member in turn, and the second is amorphous SiO₂ with 4.1 OH per nm²", "Selective deposition: each precursor, after SiMe₃(NMe₂) [(dimethylamino)trimethylsilane], on two surfaces. The first is bare Cu(111), and the second is amorphous SiO₂ with 4.1 OH per nm²"], "method": "Plane-wave PAW DFT, on periodic slabs. Learned potentials quenched any glass and proposed the poses and paths, and r²SCAN+rVV10 refined the lowest, so it gives the structures, bond lengths and charges. The other functionals' energies are single points on those structures, with hybrids only where the slab has a gap. A lower pose or path may exist, and only a few sorts of first reaction were searched. On a layer those were up to three sorts at what is left of the surface, and one attack on the inhibitor.", "known_errors": "Such calculations failed our test of whether they predict a measured selectivity. A kinetic rule, which we fixed beforehand, turned their energies into a call of growth on one surface, on the other, or with no selectivity. It was right for 22 of 50 published cases (44%), where always saying “no selectivity” is right for 25. Of the 25 selective cases it got 6 and had 3 backwards, and it called 9 of the other 25 selective. Where all the functionals agreed it was right for 19 of 38. On 24 further cases it got 11, as does that same guess. This tests the slabs, the energies and that rule together, and says nothing of any one energy's accuracy. The simpler comparisons of rates that are given here weren't tested themselves, and neither they nor the methods' agreement should be read as a forecast of whether or where a film grows. Each surface is one small, ideal patch, which is taken to stay as it is. A rate is that of the most reactive site that was found, however scarce, so a face with few such sites can seem as reactive as one with many. Steps, grain boundaries, dirt, later reactions, the precursor's decomposition in the gas and the growth of nuclei are left out, so a ratio of first steps' rates isn't a film's selectivity. This method's transition states missed our check against measurements: r²SCAN+rVV10 put 18 of 19, mostly of small molecules on silicon and metals, lower against the gas than experiments do, and was off by 0.38 eV on average (76% of their mean size, or 3.7 decades in a rate at 250 °C), and rev-vdW-DF2 by 0.30 eV (59%). A second check judged r²SCAN+rVV10's mean errors by pass marks that we fixed beforehand. Its measurements are mostly of small molecules, and its desorptions mostly of weakly bound ones, near 200 K. The 55 free-energy barriers to desorption from metals were 22% off, mostly too high, which passes, but is no better than guessing one value for all (rev-vdW-DF2 was 30% off, mostly too low, and misses). Without Au and Ag r²SCAN+rVV10's error is 32%, which would miss. The 31 on bare oxides and graphite were 18% off, which passes (rev-vdW-DF2 was 29% off, and misses). The 20 prefactors of desorption were 1.5 decades off, mostly too high, which only just passes, but is no better than guessing one value for all. The 16 free-energy barriers to a first reaction on metals were 26% off, mostly too low, which misses (rev-vdW-DF2 was 26% off, mostly too low, and misses). The 14 free-energy barriers to a layer's decomposition on metals were 51% off, mostly too high, which misses, and is no better than guessing one value for all (rev-vdW-DF2 was 50% off, and misses). The worst was four times too high, in a perfect layer that left its fragments no free site, and 3 more layers gave no value. The 10 chances that a precursor reacts at a collision were 4.2 decades off, too high in 8, which misses, and is no better than guessing one value for all (rev-vdW-DF2 was 4.0 decades off, too high in 8, and misses). About half of those references are our estimates from the dose that saturates a face, whereas the calculation is for its best site. The 12 chances that H₂ or CH₄ reacts at a collision with a metal were 1.6 decades off, too high in 12, which passes (rev-vdW-DF2 was 1.0 decades off, too high in 10, and passes). The 43 full layers' densities were 27% off, which misses. On metals the outcome was right for 42 of 43 molecules that react on heating, and 18 of 27 that leave whole, which misses. Another 5 of its slowest cases hadn't ended. No rate was checked for a precursor of Mo, Ru or Hf, on a native oxide, or for any precursor on a layer. The SiO₂ slab isn't in its lowest form. The values here count from the slab as it was prepared, unless they say otherwise.", "definitions": "Energies are electronic ones, in eV, with no zero-point term. A binding energy, a top and a reaction energy count from the surface and the molecule apart, and are negative where they lie lower. A reaction's top is its highest saddle, or what stands in for one, and its products may lie higher still. Its barrier is that top above the whole molecule's bound state, as it's given. No barrier was searched between that state and the gas or a path's start, so the desorption barrier is taken as the binding's size. A reaction's values are those of the site where its path was followed, and its product may lie lower at another. A table of the fastest reaction's rates takes each method's own fastest at each temperature. But on a layer each reaction's way in from the gas was followed too, and gives the top where it's the harder step. A layer's loss counts from the intact layer, with any co-reactant apart. It's that of one of the better-held molecules, so a weaker one may go sooner, and the last ones later. A method that has no value for it is given r²SCAN+rVV10's in the fates. Those and the uptakes are a freshly dosed layer's, before any co-reactant. A star marks what is bound to the surface, and ·H a molecule or ligand that has taken up a hydrogen.", "rates": {"about": "Rates are by transition-state theory, from each named method's energies on r²SCAN+rVV10's structures, with a value for each temperature. The spread is the range of the methods' logarithms. rev-vdW-DF2 and optB88-vdW are close kin, so their agreement shows little. Gases are ideal, with their translation, rigid rotation, symmetry number and spin. Calculated vibrations are r²SCAN+rVV10's harmonic ones, of the whole molecule and of the surface's light atoms that it engages. A small imaginary one counts as real, and any under 50 cm⁻¹ is raised to that. Estimated vibrations come from a rule of ours, which turns a gas's rigid motions into soft vibrations and is fitted to calculated ones, so their prefactors are only typical ones. On 919 calculated states, most of them outside that fit, it misses the free energy's thermal part by 12% on average (about 13-fold in a rate at 280 °C), and by far more with bulky ligands, so it's shifted to match a like calculated state where there is one. For a bulky precursor that is bonded or reacting on an insulator's layer, that shift instead comes from fits of ours to how tightly its structure is held, made on about 4,000 calculated states. With each face left out in turn, they miss those states' thermal part by 5% on average (about threefold in a rate at 250 °C). They're less sure in the most crowded states, and at a top that is no saddle. Every site is taken to cover 0.2 nm², to match the calculated one, to ignore its neighbours and to trap each molecule that strikes it while it's empty. Desorption follows from that by detailed balance. “At once” marks a constant over kT/h, about 10¹³ s⁻¹, where this theory fails and no spread is given. A reaction's rate is how fast an unreacted site is converted for good, if that were its only reaction. A product can fall back until its by-product leaves, or until a further step uses it up, which is assumed to take a second. Only the time that a site spends unreacted is counted, so a rate can exceed that step's. A layer's group that leaves as a molecule counts as lost only once it's in the gas. An H atom that splits off an arriving molecule on a metal is assumed not to return. The rate includes the wait for a molecule, so it can't exceed the collisions, and methods that all reach that limit may still differ on the barrier. Tunnelling, other conformers and a weakly bound molecule's free gliding are left out, so the spread isn't the whole error. These are single steps on an ideal face, and not rates of growth.", "celsius": [150, 250, 350], "pressures_Pa": {"precursor": 10, "inhibitor": 100, "co-reactant": 100}}, "surfaces": {"Cu(111)": {"is": "bare Cu(111)", "work_function_eV": {"r²SCAN+rVV10": 4.94}}, "SiO₂": {"is": "amorphous SiO₂ with 4.1 OH per nm²", "note": "This is one patch of 1.5 nm² of one glass, whose sites differ from each other and from other patches'. It has strained small rings, and hollows about 5 Å deep.", "slab's_band_edges_from_the_vacuum_eV": {"r²SCAN+rVV10": {"highest_filled": -8.15, "lowest_empty": -1.93}, "HSE06-D3(BJ)": {"highest_filled": -9.09, "lowest_empty": -1.75}}}}, "precursor_on_the_clean_surfaces": {"Cu(111)": {"cell": "1.48 nm², 108 atoms before the gas, 3×3 k-points and 540 eV", "doubts": ["Some of these results are doubtful; see the notes after them."], "whole_molecule": {"held_by": "2 bonds between its O and the face's Cu and 2 bonds between its Ni and the face's Cu", "shortest_distances_Å": {"its O to the face's Cu": 2.04, "its Ni to the face's Cu": 2.64}, "its_most_stretched_bond": "Ni–N, by 14%", "bader_charge_of_the_bound_molecule_e": -0.16, "binding_energy_eV": {"r²SCAN+rVV10": -2.16, "rev-vdW-DF2": -1.36, "optB88-vdW": -1.63, "spread": "0.80 eV (37%)"}, "vibrations": "calculated", "desorption": {"log10_rate_constant_per_second": {"r²SCAN+rVV10": [-7.7, -2.8, 0.4], "rev-vdW-DF2": [1.8, 4.8, 6.9], "optB88-vdW": [-1.4, 2.3, 4.7], "spread": [9.5, 7.6, 6.5]}}}, "fastest_reaction_by_r²SCAN+rVV10_at_250_C": {"equation": "Ni(dmap)₂ → C₁₀H₂₃N₂NiO₂* + H*, by C–H scission", "doubts": ["Some of these results are doubtful; see the notes after them."], "sort": "scission of one of its C–H bonds", "lengths_at_its_top_Å": {"C–H, parting": 1.78}, "bader_charge_of_the_gas's_atoms_at_its_end_e": -0.08, "barrier_eV": {"optB88-vdW": 0.8}, "top_eV": {"rev-vdW-DF2": -0.64, "optB88-vdW": -0.83}, "reaction_energy_eV": {"r²SCAN+rVV10": -1.57, "rev-vdW-DF2": -0.86, "optB88-vdW": -1.08, "spread": "0.71 eV (45%)"}, "vibrations": "calculated", "notes_on_the_results": {"doubts": ["By r²SCAN+rVV10 at 250 °C its H could return within a second, so its rate holds only if that H is carried off."]}}, "log10_rate_of_the_fastest_reaction_per_site_per_second": {"r²SCAN+rVV10": [4.1, 4.1], "rev-vdW-DF2": [4.2, 4.2, 4.1], "optB88-vdW": [4.2, 4.2, 4.1]}, "other_reactions": [{"equation": "Ni(dmap)₂ → Ni(dmap)* + dmap*", "doubts": ["Some of these results are doubtful; see the notes after them."], "r²SCAN+rVV10": {"reaction_energy_eV": -2.28}, "notes_on_the_results": {"doubts": ["At 250 °C its product mostly falls back.", "One of its bonds parts where no saddle was located, so its saddle is that of another stage.", "Its reaction energy is that of a lower form of the product, to which no way was calculated."]}}], "notes_on_the_results": {"doubts": ["The lowest pose, at -2.20 eV in r²SCAN+rVV10, has one of the molecule's own bonds open. It isn't taken as the bound molecule, as a reaction's path opens such a bond on its way. That can be easy, and a molecule that settles in that pose is held more firmly, and may face higher barriers, than is given."]}}, "SiO₂": {"cell": "1.45 nm², 101 atoms before the gas, 1×1 k-points and 540 eV", "whole_molecule": {"held_by": "2 hydrogen bonds between its O and the face's H", "shortest_distances_Å": {"its O to the face's H": 1.37}, "bader_charge_of_the_bound_molecule_e": 0.19, "binding_energy_eV": {"r²SCAN+rVV10": -1.97, "rev-vdW-DF2": -1.84, "optB88-vdW": -2.22, "HSE06-D3(BJ)": -2.06, "ωB97M-V": -1.96, "spread": "0.38 eV (19%)"}, "vibrations": "calculated", "desorption": {"log10_rate_constant_per_second": {"r²SCAN+rVV10": [-3.7, 0.7, 3.6], "rev-vdW-DF2": [-2.1, 1.9, 4.7], "optB88-vdW": [-6.6, -1.7, 1.6], "HSE06-D3(BJ)": [-4.7, -0.1], "ωB97M-V": [-3.6, 0.8, 3.7]}}}, "fastest_reaction_by_r²SCAN+rVV10_at_250_C": {"equation": "O–H* + Ni(dmap)₂ → O–Ni(dmap)* + Hdmap", "doubts": ["Some of these results are doubtful; see the notes after them."], "sort": "exchange of its dmap with the face's O–H", "lengths_at_its_top_Å": {"O–H, parting": 1.06, "H–O, forming": 1.4, "Ni–O, forming": 2.52}, "barrier_eV": {"r²SCAN+rVV10": 0.46, "rev-vdW-DF2": 0.53, "optB88-vdW": 0.52, "HSE06-D3(BJ)": 0.25, "ωB97M-V": 0.33, "spread": "0.28 eV (61%)"}, "top_eV": {"r²SCAN+rVV10": -1.51, "rev-vdW-DF2": -1.31, "optB88-vdW": -1.69, "HSE06-D3(BJ)": -1.81, "ωB97M-V": -1.63, "spread": "0.50 eV (33%)"}, "reaction_energy_with_the_by_product_in_the_gas_eV": {"r²SCAN+rVV10": -0.28, "rev-vdW-DF2": 0.06, "optB88-vdW": -0.13, "HSE06-D3(BJ)": -0.78, "ωB97M-V": -0.48, "spread": "0.84 eV (300%)"}, "desorption_barrier_of_the_by_product_eV": {"r²SCAN+rVV10": 1.54, "optB88-vdW": 1.31, "HSE06-D3(BJ)": 1.32, "ωB97M-V": 1.59}, "vibrations": "calculated and estimated", "notes_on_the_results": {"doubts": ["The total spin changes on its way, and that crossing wasn't calculated.", "Its top has no imaginary vibration among the atoms that were moved, so it's very flat, or needs more of the face to move."]}}, "log10_rate_of_the_fastest_reaction_per_site_per_second": {"r²SCAN+rVV10": [1.1, 4.0, 4.1], "rev-vdW-DF2": [-1.5, 2.6, 3.9], "optB88-vdW": [-3.7, 0.9, 3.7], "HSE06-D3(BJ)": [4.2, 4.2, 4.1], "ωB97M-V": [3.4, 4.1, 4.1], "spread": [7.9, 3.3, 0.4]}}}, "inhibitor_on_the_clean_surfaces": {"Cu(111)": {"cell": "0.88 nm², 64 atoms before the gas, 4×4 k-points and 510 eV", "whole_molecule": {"held_by": "no bond or hydrogen bond, going by distances", "shortest_distances_Å": {"its N to the face's Cu": 2.36}, "its_most_stretched_bond": "Si–N, by 4%", "bader_charge_of_the_bound_molecule_e": 0.0, "binding_energy_eV": {"r²SCAN+rVV10": -0.93, "rev-vdW-DF2": -0.66, "optB88-vdW": -0.81, "spread": "0.27 eV (29%)"}, "vibrations": "calculated", "desorption": {"log10_prefactor_per_second_at_250_C": 18.0, "log10_rate_constant_per_second": {"r²SCAN+rVV10": [7.8, 9.7, 11.0], "rev-vdW-DF2": [11.0, 12.4, "at once"], "optB88-vdW": [9.2, 10.9, 12.0], "spread": [3.2, 2.7, null]}}}, "fastest_reaction_by_r²SCAN+rVV10_at_250_C": {"equation": "SiMe₃(NMe₂) → C₅H₁₄NSi* + H*, by C–H scission", "doubts": ["Some of these results are doubtful; see the notes after them."], "sort": "scission of one of its C–H bonds", "lengths_at_its_top_Å": {"C–H, parting": 2.1}, "bader_charge_of_the_gas's_atoms_at_its_end_e": -0.26, "barrier_eV": {"r²SCAN+rVV10": 0.96, "rev-vdW-DF2": 0.87, "optB88-vdW": 0.94, "spread": "0.09 eV (9%)"}, "top_eV": {"r²SCAN+rVV10": 0.03, "rev-vdW-DF2": 0.21, "optB88-vdW": 0.13, "spread": "0.18 eV"}, "reaction_energy_eV": {"r²SCAN+rVV10": -0.37, "rev-vdW-DF2": -0.09, "optB88-vdW": -0.17, "spread": "0.28 eV (76%)"}, "vibrations": "calculated", "log10_prefactor_per_second_at_250_C": 13.2, "notes_on_the_results": {"doubts": ["By r²SCAN+rVV10 at 250 °C its H could return within a second, so its rate holds only if that H is carried off."]}}, "log10_rate_of_the_fastest_reaction_per_site_per_second": {"r²SCAN+rVV10": [0.8, 0.7, 0.7], "rev-vdW-DF2": [-1.0, -0.8], "optB88-vdW": [-0.3, -0.2, -0.1]}, "other_reactions": [{"equation": "SiMe₃(NMe₂) → SiMe₃* + NMe₂*", "r²SCAN+rVV10": {"reaction_energy_eV": -0.45}}]}, "SiO₂": {"cell": "1.45 nm², 101 atoms before the gas, 1×1 k-points and 540 eV", "whole_molecule": {"held_by": "1 hydrogen bond between its N and the face's H", "shortest_distances_Å": {"its N to the face's H": 1.61}, "its_most_stretched_bond": "Si–N, by 3%", "bader_charge_of_the_bound_molecule_e": 0.12, "binding_energy_eV": {"r²SCAN+rVV10": -1.08, "rev-vdW-DF2": -1.06, "HSE06-D3(BJ)": -1.18, "ωB97M-V": -1.06}, "vibrations": "calculated", "desorption": {"log10_prefactor_per_second_at_250_C": 18.4, "log10_rate_constant_per_second": {"r²SCAN+rVV10": [6.5, 8.8, 10.3], "rev-vdW-DF2": [6.8, 9.0, 10.5], "optB88-vdW": [4.0, 6.7, 8.6], "HSE06-D3(BJ)": [5.4, 7.9, 9.6], "ωB97M-V": [6.9, 9.1, 10.6], "spread": [2.0]}}}, "fastest_reaction_by_r²SCAN+rVV10_at_250_C": {"equation": "O–H* + SiMe₃(NMe₂) → O–SiMe₃* + HNMe₂", "doubts": ["Some of these results are doubtful; see the notes after them."], "sort": "exchange of its NMe₂ with the face's O–H", "lengths_at_its_top_Å": {"O–H, parting": 2.16, "H–N, forming": 1.02, "Si–O, forming": 1.93}, "barrier_eV": {"r²SCAN+rVV10": 0.45, "rev-vdW-DF2": 0.48, "optB88-vdW": 0.43, "HSE06-D3(BJ)": 0.54, "ωB97M-V": 0.38, "spread": "0.16 eV (36%)"}, "top_eV": {"r²SCAN+rVV10": -0.64, "rev-vdW-DF2": -0.59, "optB88-vdW": -0.87, "HSE06-D3(BJ)": -0.64, "ωB97M-V": -0.68, "spread": "0.28 eV (44%)"}, "reaction_energy_with_the_by_product_in_the_gas_eV": {"r²SCAN+rVV10": -0.99, "rev-vdW-DF2": -0.92, "optB88-vdW": -1.02, "HSE06-D3(BJ)": -1.01, "ωB97M-V": -1.0, "spread": "0.10 eV (10%)"}, "desorption_barrier_of_the_by_product_eV": {"r²SCAN+rVV10": 0.51, "rev-vdW-DF2": 0.47, "optB88-vdW": 0.66, "HSE06-D3(BJ)": 0.54, "ωB97M-V": 0.54, "spread": "0.19 eV (37%)"}, "vibrations": "calculated", "log10_prefactor_per_second_at_250_C": 12.1, "notes_on_the_results": {"doubts": ["An approximate top stands in for its transition state, so its rate is rough.", "Its top is a saddle that a separate search of ours found, and wasn't converged again here."]}}, "log10_rate_of_the_fastest_reaction_per_site_per_second": {"r²SCAN+rVV10": [4.4, 3.3, 2.6], "rev-vdW-DF2": [3.8, 2.8, 2.2], "optB88-vdW": [5.2, 5.1, 4.4], "HSE06-D3(BJ)": [4.1, 3.3, 2.6], "ωB97M-V": [4.8, 3.7]}}}, "inhibitor_layers": {"Cu(111)": {"form": "a layer of SiC₅H₁₄N from SiMe₃(NMe₂), held by C–Cu bonds (SiMe₃(NMe₂) → SiC₅H₁₄N* + ½ H₂)", "height_Å": 6.2, "bonds_to_the_face": {"C–Cu": {"for_each_molecule": 1.5, "mean_Å": 2.17}, "N–Cu": {"for_each_molecule": 0.2, "mean_Å": 2.19}}, "share_of_the_face_hidden_from_above": 0.98, "widest_opening_from_above_Å": 0.5, "widest_opening_with_one_missing_Å": 5.2, "energy_of_adding_the_first_eV": {"r²SCAN+rVV10": -0.1, "rev-vdW-DF2": 0.21, "optB88-vdW": 0.15, "spread": "0.31 eV (310%)"}, "notes_on_the_results": {"doubts": ["By r²SCAN+rVV10 this form wouldn't be taken up in 100 s at 100 Pa and then stay for a second, between 100 and 300 °C, so the layer may not form.", "At 200 °C, with the inhibitor at 100 Pa and what it gives off at 0.1 Pa, this layer's free energy is about 2.2 eV a cell above that of the clean face, by r²SCAN+rVV10 and a lone molecule's thermal terms. So it would fill only with more of the inhibitor, or less of that gas."]}}, "SiO₂": {"form": "a layer of SiC₃H₉ from SiMe₃(NMe₂), held by Si–O bonds, in place of some of the face's H (SiMe₃(NMe₂) + H* → SiC₃H₉* + C₂H₇N)", "molecules_in_the_cell": 4, "molecules_per_nm2": 2.8, "height_Å": 3.1, "bonds_to_the_face": {"Si–O": {"for_each_molecule": 1.0, "mean_Å": 1.67}}, "share_of_the_face_hidden_from_above": 0.79, "widest_opening_from_above_Å": 3.2, "widest_opening_with_one_missing_Å": 5.1, "face's_protons_left_in_the_cell": {"O–H": 2}, "energy_of_adding_the_first_eV": {"r²SCAN+rVV10": -1.06, "rev-vdW-DF2": -0.97, "optB88-vdW": -1.11, "HSE06-D3(BJ)": -1.12, "ωB97M-V": -1.06, "spread": "0.15 eV (14%)"}, "loss_by_heat": {"equation": "C₃H₉OSi* + H* → C₃H₁₀OSi", "doubts": ["Some of these results are doubtful; see the notes after them."], "top_eV": {"r²SCAN+rVV10": 1.49, "rev-vdW-DF2": 1.39, "optB88-vdW": 1.46, "HSE06-D3(BJ)": 1.59, "ωB97M-V": 1.52, "spread": "0.20 eV (13%)"}, "reaction_energy_with_the_by_product_in_the_gas_eV": {"r²SCAN+rVV10": 2.16, "rev-vdW-DF2": 1.95, "optB88-vdW": 2.21, "HSE06-D3(BJ)": 2.31, "ωB97M-V": 2.17, "spread": "0.36 eV (17%)"}, "vibrations": "calculated and estimated", "log10_rate_per_molecule_per_second": {"r²SCAN+rVV10": [-5.6, -1.4, 1.1], "rev-vdW-DF2": [-3.7, -0.4, 1.9], "optB88-vdW": [-6.0, -1.5, 1.2], "HSE06-D3(BJ)": [-7.2, -2.5, 0.2], "ωB97M-V": [-5.7, -1.7, 0.8], "spread": [3.5, 2.1, 1.7]}, "notes_on_the_results": {"doubts": ["Its top has no imaginary vibration among the atoms that were moved, so it's very flat, or needs more of the face to move.", "A path with a saddle 0.28 eV lower was passed over, for its poorer product or its other stages.", "The step C₃H₉OSi* + H* → C₃H₁₀OSi uses up a cell's 2 remaining acidic H, so by itself it can take at most 2 of its 4 molecules, and only thins the layer.", "The layer is crowded, in that its weakest molecule gains 0.4 eV less than a lone one in r²SCAN+rVV10. Any one molecule's loss can relieve that, so a fast loss may only thin the layer."]}}, "loss_by_H₂": {"equation": "C₃H₉Si* + H₂ → C₃H₁₀Si + H*", "doubts": ["Some of these results are doubtful; see the notes after them."], "top_eV": {"r²SCAN+rVV10": 2.46, "rev-vdW-DF2": 2.38, "optB88-vdW": 2.44, "HSE06-D3(BJ)": 2.45, "ωB97M-V": 2.59, "spread": "0.21 eV (9%)"}, "reaction_energy_with_the_by_product_in_the_gas_eV": {"rev-vdW-DF2": 1.13, "optB88-vdW": 1.4, "HSE06-D3(BJ)": 1.21, "ωB97M-V": 1.29}, "vibrations": "calculated", "log10_rate_per_molecule_per_second": {"rev-vdW-DF2": [-24.9, -19.4, -15.7], "optB88-vdW": [-25.6, -20.0, -16.1], "HSE06-D3(BJ)": [-25.7, -16.2], "ωB97M-V": [-27.4, -21.4, -17.4]}, "notes_on_the_results": {"doubts": ["The layer is crowded, in that its weakest molecule gains 0.4 eV less than a lone one in r²SCAN+rVV10. Any one molecule's loss can relieve that, so a fast loss may only thin the layer."]}}}}, "precursor_on_a_full_layer": {"Cu(111)": "It wasn't calculated, since this layer isn't shown to stay at any of these temperatures, by any of the methods.", "SiO₂": {"note": "These take the layer as given, though r²SCAN+rVV10 doesn't show it to stay at 350 °C.", "cell": "1.45 nm², with 149 atoms in the slab and its layer, 1×1 k-points and a cutoff of 540 eV", "doubts": ["Some of these results are doubtful; see the notes after them."], "whole_molecule": {"held_by": "no bond or hydrogen bond, going by distances", "shortest_distances_Å": {"its H to an inhibitor's H": 2.21}, "height_of_its_Ni_above_the_undisturbed_layer's_highest_heavy_atom_Å": 2.6, "bader_charge_of_the_bound_molecule_e": 0.0, "binding_energy_eV": {"r²SCAN+rVV10": -0.6, "rev-vdW-DF2": -0.56, "optB88-vdW": -0.89, "HSE06-D3(BJ)": -0.68, "ωB97M-V": -0.7, "spread": "0.33 eV (55%)"}, "vibrations": "estimated", "desorption": {"log10_rate_constant_per_second": {"r²SCAN+rVV10": ["at once", "at once", "at once"], "rev-vdW-DF2": ["at once", "at once", "at once"], "optB88-vdW": [9.7, 11.5, 12.7], "HSE06-D3(BJ)": [12.2, "at once", "at once"], "ωB97M-V": [12.0, "at once", "at once"]}}}, "fastest_reaction_by_r²SCAN+rVV10_at_250_C": {"equation": "O–[C₃H₉Si]* + Ni(dmap)₂ → O–Ni(dmap)* + [C₃H₉Si]dmap, where the inhibitor's group is in square brackets", "doubts": ["Its way in between the inhibitors wasn't followed all the way from the gas, and may have a higher point."], "sort": "an attack across the Si–O bond that anchors the inhibitor", "lengths_at_its_top_Å": {"Si–O, parting": 2.17, "Si–O, forming": 1.84, "Ni–O, forming": 1.91}, "barrier_eV": {"r²SCAN+rVV10": 2.63, "rev-vdW-DF2": 2.94, "optB88-vdW": 2.72, "HSE06-D3(BJ)": 2.76, "ωB97M-V": 2.22, "spread": "0.72 eV (27%)"}, "top_eV": {"r²SCAN+rVV10": 2.03, "rev-vdW-DF2": 2.38, "optB88-vdW": 1.84, "HSE06-D3(BJ)": 2.07, "ωB97M-V": 1.52, "spread": "0.86 eV (42%)"}, "reaction_energy_with_the_by_product_in_the_gas_eV": {"r²SCAN+rVV10": 0.69, "optB88-vdW": 0.95, "HSE06-D3(BJ)": 0.38, "ωB97M-V": 0.51}, "desorption_barrier_of_the_by_product_eV": "The products lie under 0.1 eV higher apart than where the path ended, which may be a strained state.", "vibrations": "estimated", "log10_prefactor_per_second_at_250_C": 12.0}, "notes_on_the_results": {"doubts": ["The bound precursor comes within 2.6 Å of its periodic image, so its energy includes that contact."]}}}, "precursor_on_a_layer_with_one_molecule_missing": {"Cu(111)": "It wasn't calculated, since this layer isn't shown to stay at any of these temperatures, by any of the methods.", "SiO₂": {"note": "These take the layer as given, though r²SCAN+rVV10 doesn't show it to stay at 350 °C.", "cell": "1.45 nm², with 137 atoms in the slab and its layer, 1×1 k-points and a cutoff of 540 eV", "whole_molecule": {"held_by": "hydrogen bonding of its O to the face's H", "shortest_distances_Å": {"its O to the face's H": 1.52}, "bader_charge_of_the_bound_molecule_e": 0.08, "binding_energy_eV": {"r²SCAN+rVV10": -0.94, "rev-vdW-DF2": -0.79, "optB88-vdW": -1.22, "HSE06-D3(BJ)": -0.97, "ωB97M-V": -1.06, "spread": "0.43 eV (46%)"}, "vibrations": "estimated", "desorption": {"log10_prefactor_per_second_at_250_C": 19.0, "log10_rate_constant_per_second": {"r²SCAN+rVV10": [9.2, 11.1, 12.3], "rev-vdW-DF2": [10.9, 12.5, "at once"], "optB88-vdW": [5.8, 8.4, 10.1], "HSE06-D3(BJ)": [8.8, 10.8, 12.1], "ωB97M-V": [7.7, 9.9, 11.3], "spread": [5.1, 4.1, null]}}}, "fastest_reaction_by_r²SCAN+rVV10_at_250_C": {"equation": "O–H* + Ni(dmap)₂ → O–Ni(dmap)* + Hdmap", "sort": "exchange of its dmap with the face's O–H", "vibrations": "estimated", "notes_on_the_results": {"doubts": ["Its energy rises all the way to its products, with no transition state.", "In the learned potential its products didn't keep the equation's bonds while they lay together on the surface, so only their energy apart is given."]}}, "other_reactions": [{"equation": "O–[C₃H₉Si]* + Ni(dmap)₂ → O–Ni(dmap)* + [C₃H₉Si]dmap, where the inhibitor's group is in square brackets"}]}}, "comparison": {"about": "These are calculated steps on ideal slabs, and no forecast of whether or where a film grows, even where the methods agree. A rule that we built on such steps called 22 of 50 published cases of selective deposition rightly (44%), where always saying “no selectivity” gets 25. What follows comes from the same states as the rates above. The precursor's uptake is how often an empty site gains it for at least a second. Where the bound molecule stays that long, every collision is assumed to count, less any that a calculated saddle before that state turns back. Otherwise it's the collisions times the chance of its likeliest reaction that leaves its central atom there. It has a range where a product can fall back or carry that atom off, or where the whole molecule, if it ignored its neighbours, would fill most sites but leaves within a second, as the further step that uses that state up takes a second or no time. Where r²SCAN+rVV10 has a by-product leave within that second, its calculated exit is the further step, and gives no range. By our own criterion the inhibitor stays where a lone molecule takes the layer's form within 100 s at 100 Pa, and then can't return to the gas within a second. A form that loses an H to a metal, or an acidic one to a bare metallic nitride's N or a metal's adsorbed O (whose hop to the metal is assumed), stays instead unless it's over 0.2 eV uphill in free energy, with that H adsorbed or gone as H₂ at 0.1 Pa, and always where we lack the H's energy. The layer is then taken to be complete, unless heat removes one of its molecules, or takes one over the top of a scission on a metal (other than a β hydrogen's), within a second, which may only thin it, and the precursor then has no rate. Nor has it where a form that wouldn't last crosses such a top, or loses one of two fragments other than H, sooner than it returns to the gas. Otherwise, where no form stays the surface is taken to be clean, though a few molecules may still break there, and where only another form does, whose layer wasn't calculated, the precursor has no rate. A layer is full by our own cut-off on what a further molecule gains, and a missing molecule's site is as it was before the inhibitor came. Further bonds, cross-links and reactions of a molecule's leftover ligands are left out, and only a few sorts of loss were searched. A form that has given off a by-product is assumed not to return, though on a hydroxylated oxide it might, by taking a neighbouring OH's proton.", "the_inhibitor's_fate": {"Cu(111)": {"r²SCAN+rVV10": ["doesn't stay", "doesn't stay", "doesn't stay"], "rev-vdW-DF2": ["doesn't stay", "doesn't stay", "doesn't stay"], "optB88-vdW": ["doesn't stay", "doesn't stay", "doesn't stay"]}, "SiO₂": {"r²SCAN+rVV10": ["stays", "stays", "is thinned by heat"], "rev-vdW-DF2": ["stays", "stays", "is thinned by heat"], "optB88-vdW": ["stays", "stays", "is thinned by heat"], "HSE06-D3(BJ)": ["stays", "stays", "is thinned by heat"], "ωB97M-V": ["stays", "stays", "is thinned by heat"]}}, "log10_of_the_precursor's_uptake_on_Cu(111)_over_that_on_SiO₂": {"without the inhibitor": {"r²SCAN+rVV10": [0.0, 0.0, 0.0], "rev-vdW-DF2": [0.0, 0.1, 0.2], "optB88-vdW": [0.0, 0.0, 0.0], "spread": [0.0, 0.1, 0.2]}}, "at_250_C": {"the inhibitor": "By r²SCAN+rVV10, on Cu(111) the inhibitor doesn't stay, and on SiO₂ it stays. On SiO₂ the inhibitor's own barrier is rough, as its top is no saddle. On SiO₂ heat removes a better-held molecule of the layer in very roughly 10^1 s (C₃H₉OSi* + H* → C₃H₁₀OSi, +2.2 eV), but that uses up the acidic H, and so only thins it. What that leaves can differ from the calculated gap. On SiO₂ one more molecule would still lower the free energy, by about 0.5 eV. On SiO₂ our full layer is denser than most measured trimethylsilyl layers on silica, so a real one may block far less.", "without the inhibitor": "By r²SCAN+rVV10, on Cu(111) the precursor binds by 2.2 eV and stays, and is assumed to be taken up at every collision, which is an upper limit, as any barrier on its way in is left out. On SiO₂ the precursor is taken up by reacting (O–H* + Ni(dmap)₂ → O–Ni(dmap)* + Hdmap), at about 10^4 s⁻¹. Its calculated uptake is within tenfold on the two by all 3 methods. It's over 1 s⁻¹ on both by all 3 methods."}}}